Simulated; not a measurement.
{"formula": "Ag3NiBr8", "space_group": "C2/m", "property": "electric field gradients and quadrupole couplings", "method": {"name": "r²SCAN+U+rVV10 (U = 2.4 eV on Ni)", "program": "our DFT code", "known_error": "In our tests on 74 crystals, none a known magnet or with a U, 83 quadrupole couplings lay typically 10% from the measured ones, but small ones can be far off, and in four salts with nearly degenerate d orbitals Fe's Mössbauer splittings were mostly 1.6 to 3 times too large."}, "notes": ["The gradients are for atoms at rest. Vzz is the tensor's principal value of largest size. A coupling is the size of eQVzz/h, for the isotope's tabulated quadrupole moment Q (Stone, IAEA, INDC(NDS)-0833, 2021). A site's number counts its element's sites in the structure's order.", "The gradient at Ni is less sure than the known error says. In our repeats of gradients over 0.3 × 10²¹ V/m² that passed our other checks, our DFT code's and VASP's sizes differed by over a quarter at 17 of 48 sites of Ni and 12 of 44 of Ir, against 4% of all others.", "The gradients are those of the magnetic state, whose order, uneven filling of the orbitals or slight distortion can give a site a gradient or an asymmetry that the structure's symmetry forbids. Where it makes a site's atoms differ, the largest is given. An NQR line leaves out the hyperfine field of that order, which would split it.", "The remaining notes are on the crystal's structure and ground state.", "r²SCAN+U+rVV10 can choose the wrong magnetic order, or give one to a crystal that really has none."], "caution": "Some of these results are doubtful; see the notes after them.", "values": {"sites": {"Ag1": {"Vzz_1e21_V_per_m2": -4.75, "asymmetry": 0.31}, "Ag2": {"Vzz_1e21_V_per_m2": -3.39, "asymmetry": 0.34}, "Ni": {"Vzz_1e21_V_per_m2": 4.59, "asymmetry": 0.08, "isotope": "61Ni", "quadrupole_coupling_size_MHz": 18.0, "highest_NQR_line_MHz": 9.0}, "Br1": {"Vzz_1e21_V_per_m2": -28.3, "asymmetry": 0.19, "Vzz_axis": "at 89° to its shortest bond (to Ag)", "isotope": "79Br", "quadrupole_coupling_size_MHz": 211, "highest_NQR_line_MHz": 106}, "Br2": {"Vzz_1e21_V_per_m2": -12.6, "asymmetry": 0.77, "Vzz_axis": "at 82° to its shortest bond (to Ag)", "isotope": "79Br", "quadrupole_coupling_size_MHz": 93.9, "highest_NQR_line_MHz": 51.4}, "Br3": {"Vzz_1e21_V_per_m2": -24.5, "asymmetry": 0.96, "Vzz_axis": "at 87° to its shortest bond (to Ni)", "isotope": "79Br", "quadrupole_coupling_size_MHz": 183, "highest_NQR_line_MHz": 105}}}, "structure": {"cell": {"a": 14.195, "b": 7.404, "c": 7.13, "beta": 122.38}, "sites": [["Ag", "2a", 0, 0, 0], ["Ag", "4e", 0.25, 0.25, 0], ["Ni", "2b", 0, 0.5, 0], ["Br", "4i", 0.2601, 0, 0.2651], ["Br", "4i", 0.2772, 0, 0.7656], ["Br", "8j", -0.0064, 0.2544, 0.7461]], "relaxed_in": "r²SCAN+U+rVV10 (U = 2.4 eV on Ni)", "starting_structure": "a calculated one from the Alexandria database"}, "ground_state": {"method": "r²SCAN+U+rVV10", "program": "our DFT code", "energy_above_hull_meV_per_atom": 25, "magnetic_order": "antiferromagnetic"}, "notes_on_the_results": {"notes": ["By Löwdin's projections, Br1's p orbital along the axis of Vzz holds 1.95 electrons, and the two across it 1.71 each on average; Br2's p orbital along the axis of Vzz holds 1.86 electrons, and the two across it 1.75 each on average; Br3's p orbital along the axis of Vzz holds 1.94 electrons, and the two across it 1.74 each on average. These counts move charge from anions to cations, so they compare only between sites with like neighbours, and to about 0.03 electron. In our tests such counts followed large changes of a gradient, but not always those of about 10%.", "At Ag1, Ag2 and Ni, a coarser mesh of k-points may change the gradient by up to a quarter, or by 0.04 × 10²¹ V/m² where it is small.", "Where the asymmetry is near 1, Vzz's sign and axis say little.", "The remaining notes are on the crystal's structure and ground state.", "The electrons with a U may settle in several states, and this is the lowest that a search found in this cell.", "The crystal comes out as a metal with its U, which suits insulators: a U favours moments, and an order of charges or orbitals that would open a gap can be missed."]}, "run_times": {"this_property": ["Our DFT code, r²SCAN+U+rVV10 single point with electric field gradients, 2 runs (24 atoms, spin-polarised): 5.4 min (192 k-points) and 14 min (375 k-points) on 16 vCPUs (Intel Xeon).", "Our DFT code, r²SCAN+U+rVV10 single point (24 atoms, 144 k-points, spin-polarised): 6.7 min on 16 vCPUs (Intel Xeon).", "Together these used 6.9 vCPU-hours."]}}